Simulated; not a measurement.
{"film": "Mo", "face": "Mo(110)", "precursor": "MoH2Cp2", "co_reactants": ["H2O"], "abbreviations": {"CpH": "cyclopentadiene, C5H6", "Cp": "cyclopentadienyl, C5H5"}, "about": "A calculated cycle of thermal atomic layer deposition (ALD), in growth on one face of the film itself, so it says nothing of nucleation on another material. Its values are calculated, and use a measurement only where they say so. The precursor and the process may never have been tried, and volatility wasn't calculated. * marks an adsorbed species, (g) a gas and (s) a solid. Formulas show which atoms are joined, and no multiple bonds.", "caveat": "In rev-vdW-DF2's tests of this slab with Cl, CO and an adatom, a finer k-mesh than the energies' moved an energy of adsorption by up to 0.03 eV (1.5%), a wider cell (where the site was the same) by 0.02 eV (0.8%), and more held layers by 0.02 eV (0.9%), where the percentages are of those energies' mean size. ", "series": ["Thermal ALD on Mo(110) with H2O, in which the metal's precursor changes", "Thermal ALD on Mo(110) from MoH2Cp2, in which the co-reactant changes", "Thermal ALD from MoH2Cp2 and H2O, in which the film or its face changes"], "conditions": "MoH2Cp2 at 10 Pa for 2 s, then H2O at 100 Pa for 10 s, each followed by 5 s in vacuum.", "method": {"slab": "The slab was cut from the crystal at rev-vdW-DF2's lattice (a = 3.149 Å), and is 6.7 Å thick, with its lowest 50% of atoms held.", "dft": "Plane-wave PAW DFT in our DFT code. Each adsorbed fragment and each step was calculated alone on a slab about 11 to 14 Å wide. Learned potentials proposed poses and paths, and rev-vdW-DF2 gave the structures and the adsorbates' harmonic vibrations. r²SCAN+rVV10, optB88-vdW and RPBE are single points on those. optB88-vdW is close kin to rev-vdW-DF2, so their agreement shows little. RPBE has no dispersion, and can leave a molecule unbound on those structures, which acts as a false barrier to its landing, so its kinetics means little for bulky precursors.", "network": "The steps were listed by rule: the loss of each ligand, the scissions of small fragments, chosen transfers of H and of ligands, and the ways to volatile products. A step outside that list may be faster. A metal complex or silane that any of our cycles doses is taken only in the pose in which it lands, even where a step makes it on the face. Some have a form that is lower by 0.2 to about 2 eV, so such a step can be far too slow. A larger ligand breaks down only by the one or two routes that a rough search with the learned potential PET-MAD found easiest, and takes H in one order. That choice matters: for one Ru precursor, adding other cycles' carbon fragments cut the growth 7 to 600 times, and the precursor's own deposition thousands of times.", "rates": "Harmonic transition-state theory, on the adsorbates' own modes less a saddle's lowest, with those under 50 cm⁻¹ raised to that, and ideal gases with their full entropy. There's no tunnelling, and equivalent paths count once. Diffusion and a molecule's landing in its adsorbed state are assumed to have no barrier. An atom joins or leaves a solid, with no barrier, as a bare adatom. On a flat face a lone one usually lies well above the solid, so the last ligand may leave more easily at a real step or island. A metal atom can also do so with one of the face's O, as at a kink, and in a further run with one halogen. Either can give etching, which may or may not be real. Where DFT's layers of a compound film's own elements, or of Al or Zn, gather into islands, atoms also pass straight between those and the solids, which can speed etching as well as growth, though a step's values are a lone adatom's. Other atoms first have to leave theirs.", "simulation": "Our own mean-field rate equations, with 15 sites a nm² and nothing fitted to measurements, ran from the clean face for up to 100 cycles. Residues can go on building up for thousands, so even a growth that isn't marked as still changing may later fall, or stop. By-products never return, one with a metal, Si or B but no C or H leaves no faster than its vapour pressure in that functional allows (where it isn't also a reactant, and the calculated solids and 100 Pa of O2 can make it up; RPBE's is often many powers of ten above the others', and can give false etching), and the face keeps its structure. In a cycle, residues stay on top and block the face, and a solid that their chemical potentials favour is only noted. The precursor was also run by itself, on the steps that all its cycles on this face share, and once more with its metal's carbides, nitrides, oxides and phosphides free to grow and one atomic layer of the film within reach. Any carbon of its own can also become graphite, with no barrier, in a third such run, and in no other. In those three its own O, and its N except on a nitride, are crowded as its other fragments are. No other solid has a surface of its own, so the model can miss the growth of an oxide that ends a real window. The cycles ended sooner only where they repeated exactly, or were very slow to integrate. Any others are marked as still changing if their deposit varied by over 5% plus 0.005 atoms a nm² in the last 30, unless they swing. A swing's mean can depend on the time steps. Bare foreign adatoms that are under 1e-20 a site name no solid, unless the face also holds islands of them, or bare carbon chains.", "crowding": "A fragment's binding weakens as in DFT's layers of it, or of one with the same two or more atoms other than H, and steeply beyond the densest, which a small cell can make too sharp for a large ligand. Any other, and NH3, is raised by the layer's spreading pressure times its van der Waals footprint, and if it's volatile by at most its binding. Any attraction in DFT's layers is left out, unless single atoms gather into islands. A gas with a calculated vapour pressure counts as volatile above 1e-4 Pa, a sharp switch that can itself start or stop the growth. Only this cycle's own layers lend their curves, so another cycle on this face may crowd the same fragment differently. A molecule that may lie on top of the layer takes almost no room, so one that evaporates slowly can pile up past a layer. A metal complex's saddle is raised as its reactants are, and any other by the mean of its two sides. There are no hydrogen bonds between unlike species, so NH3 and H2O are hindered too much. In 5678 of our rev-vdW-DF2 calculations of a fragment or a saddle in a layer of another, made after this rule was chosen, the mean rise was 0.52 eV, and 0.80 eV by this rule, whose mean error was 0.50 eV (77% of the rises' mean size). 40% of those layers were of O, CO, Cl or F, and 75% on pure metals. A full layer can jam, since a step's products need their whole size in it, which can give a false lack of growth. Growth can be very sensitive to those sizes: making one residue 7% smaller cut one cycle's a hundredfold, and giving fragments that differ only in H their own sizes, in place of one, moved some onsets by over 200 K, in several functionals alike. The model also assumes that H crowds only H, that bare metal atoms crowd only each other, that a co-reactant's own O, N, halogen, Si, B, Al or Zn species crowd only each other (but for O beside a halide or oxide precursor), and that all the rest crowd each other. In DFT's layers those groups do crowd each other. The assumption stands in for a real layer's defects and for reactions on top of it, so the groups' amounts can add up to more than a real face holds. One further run has a single group. Where a layer was calculated in two cells, and its lone fragment binds more strongly in the wider one than in the narrower, that gain is left out, as is any smaller repulsion."}, "checks_against_measurements": ["This model missed our pass mark against published processes (70% of each outcome right, and temperatures within 50 K, better than guessing their median and 75% in order). So did an earlier version, whose cases guided its changes. It ran at its own doses, on flat faces, and is fitted to no case, but wasn't built blind to any. Growth counted, self-limited or not, at any temperature that the paper tried, unless one foreign solid stayed favoured. The figures are rev-vdW-DF2's. Its new cases are too few for a pass. Of 6 processes that grew the metal, it grew it in 3, but all of those are just old cases with one more dose. In 6 that grew an oxide or a nitride, it grew no metal, but nothing else either. For 7 precursors, its temperatures of decomposition were a mean 219 K from the published ones (42% of the absolute temperature; +162 K with its sign), or 120 K (23%; +40 K) if their carbon can become graphite, against 85 K for guessing their median. Many of the published ones are only upper bounds, and one is disputed. On the old cases, which are no test of the changes, it grew the metal in 19 of the 24 that did (RPBE in 4, and rev-vdW-DF2 in 2 if every adsorbate crowds every other), and wrongly in 3 of the 11 that didn't. It was off by 78 K (16%; +58 K) in 18 lowest reported temperatures of growth, against 47 K for guessing, and by 267 K (50%; +255 K) in 8 of decomposition, or 126 K (24%; +37 K) with graphite, against 86 K. Temperatures outside 50 to 650 °C count as those ends, and without graphite 9 of the 15 precursors didn't decompose below 650 °C. Most of the processes that grew the metal burn the ligands of Ru, Rh or Ir, and none confirms the model's growth from a chloride, or of a silicide or an aluminide.", "Against the tabulated enthalpies of 26 whole reactions of 12 precursors (halides, carbonyls and RuO₄), for each molecule of precursor, the mean absolute error was 1.57 eV (47% of the mean size) in rev-vdW-DF2, 1.59 (47%) in r²SCAN+rVV10, 1.94 (57%) in optB88-vdW and 1.76 (52%) in RPBE. Every one was too far uphill in every method, so the methods' spread doesn't show this error. VASP repeated three of them in all but RPBE, and was a further 0.05 to 0.36 eV uphill (2% to 13% of the error). In rev-vdW-DF2, 93 differences between them of over 0.3 eV (5.1 on average) were 15% off, and 95% had the right sign. So rev-vdW-DF2 missed our pass mark (0.5 eV and 15%). For 3 that burn two precursors' ligands, the mean absolute error was 5.53 eV (8.9% of the mean size) in rev-vdW-DF2, 4.46 (7.1%) in r²SCAN+rVV10, 5.67 (9.1%) in optB88-vdW and 4.88 (7.8%) in RPBE. So rev-vdW-DF2 missed our pass mark (the same).", "Against 15 barriers of small molecules on Ru, Rh, Ir and NiAl, derived from measurements (three are those of functionals that match molecular beams, one of them RPBE), the mean absolute error was 0.41 eV (46% of the mean size) in rev-vdW-DF2, 0.50 (55%) in r²SCAN+rVV10, 0.35 (39%) in optB88-vdW and 0.16 (18%) in RPBE. On average rev-vdW-DF2 put the 7 from the gas 0.56 eV (77%) too low, the 5 splittings on the surface 0.29 eV (31%) too low and the 3 recombinations 0.28 eV (22%) too high. In rev-vdW-DF2, 29 differences between them of over 0.2 eV (0.87 on average) were 58% off, and 86% had the right sign. So rev-vdW-DF2 missed our pass mark (0.2 eV and 25%, with differences under 50% off and 85% right in sign). RPBE met it. Trends between faces are barely tested. No measured case had a halogen, a precursor or a large ligand, or was on Mo or a silicide.", "Against 9 binding energies of H, O and small molecules on Ru, Rh and Ir, derived from measurements, the mean absolute error was 0.33 eV (29% of the mean size) in rev-vdW-DF2, 0.49 (43%) in r²SCAN+rVV10, 0.33 (29%) in optB88-vdW and 0.29 (25%) in RPBE. In rev-vdW-DF2, all of them were too strong. RPBE's error is mostly that of NH₃ and two alkanes, which it binds too weakly or not at all. In rev-vdW-DF2, 7 differences between them of over 0.2 eV (0.61 on average) were 25% off, and 100% had the right sign. So rev-vdW-DF2 missed our pass mark (0.2 eV and 25%, with differences under 50% off and 85% right in sign). Trends between faces are barely tested. No measured case had a halogen, a precursor or a large ligand, or was on Mo or a compound."], "this_network": {"fragments": 71, "steps": {"with a saddle": 102, "with no saddle on their lowest proposed path": 1, "with an estimated top": 5}, "layers": 12}, "how_steps_are_given": "Each functional's list is the reaction energy and the barrier (electronic, in eV), and log10 of the rate constant per second at 200, 300 and 400 °C. All are for the bare face, and count from reactants that lie apart, so crowding changes them. A rate is the constant times each reactant's coverage, and a landing's is for one site at its dose's pressure. The bonds and the prefactor are rev-vdW-DF2's, and the prefactor goes with the electronic barrier at 300 °C. The lists of fastest steps rank only scissions, chosen transfers and desorption, and not additions or most other reverse steps, which may be faster.", "cycle": {"simulation": "rev-vdW-DF2's at 400 °C", "outcome": "self-limited growth, with solid MoC favoured", "its last cycle's balance for each Mo atom, to two figures, without traces but with side reactions, which an endless supply of gas can make huge": "MoH2Cp2(g) + 11 H2O(g) → Mo(s) + 1.2 CO2(g) + 0.068 C2H2(g) + 8.7 CO(g) + 17 H2(g)", "route": "One closed route along that cycle's net flows, for one unit of Mo. Others run beside it, so its net reaction needn't be the balance.", "net": {"reaction": "MoH2Cp2(g) + 10 H2O(g) → Mo(s) + 10 CO(g) + 16 H2(g)", "electronic energy, and free energy at 200, 300 and 400 °C with each gas at 1 bar, in eV": {"rev-vdW-DF2": [15.73, 2.98, 1.0, -1.01], "r²SCAN+rVV10": [17.53, 4.79, 2.81, 0.79], "optB88-vdW": [14.54, 1.79, -0.19, -2.2], "RPBE": [14.07, 1.32, -0.66, -2.67]}, "agreement": "The functionals disagree on the sign at 300 °C, where they differ by up to 3.47 eV, or 298% of its mean size.", "by_other_methods": {"about": "Enthalpy at 298 K, partly from measurement. The gases and the solid's free atoms are in each method, in Gaussians, with rev-vdW-DF2's vibrations. The atoms condense by their elements' measured enthalpies of sublimation (CRC Handbook, 2000), and a compound forms from its elements in rev-vdW-DF2. It has no spin–orbit coupling, whose lowering of a heavy atom would put deposition further downhill. No rate or simulation uses it. Against the tabulated enthalpies of 12 reductions of gaseous halides and oxides by H₂, the mean absolute error was 0.46 eV (20% of the mean size) in ωB97M-V, 0.55 (23%) in ωB97M(2) and 0.35 (15%) in CCSD(T). So ωB97M-V missed our pass mark (0.5 eV and 15%). On the 26 reactions by which the slabs' methods were checked, the mean absolute error was 0.72 eV (21% of the mean size) in ωB97M-V, 0.85 (25%) in ωB97M(2) and 0.32 (9.4%) in CCSD(T). On the 3 that burn ligands, the mean absolute error was 1.68 eV (2.7% of the mean size) in ωB97M-V, 1.68 (2.7%) in ωB97M(2) and 0.32 (2.1%) in CCSD(T) (on the 1 that gave a value). No scored case had Rh or Ir.", "enthalpy_at_25_°C_eV": {"CCSD(T)": 10.69, "ωB97M-V": 10.87, "ωB97M(2)": 11.08}}}, "doses": [{"dose": "MoH2Cp2", "sum": "MoH2Cp2(g) → Mo(s) + 6 H2(g) + 5 C2*", "steps": [{"step": "MoH2Cp2(g) → MoH2Cp2*", "rev-vdW-DF2": [-4.62, 0.0, 3.7, 3.7, 3.7], "r²SCAN+rVV10": [-5.03, 0.0, 3.7, 3.7, 3.7], "optB88-vdW": [-4.42, 0.0, 3.7, 3.7, 3.7], "RPBE": [-2.34, 0.0, 3.7, 3.7, 3.7]}, {"step": "MoH2Cp2* → MoHCp2* + H*, with no saddle by assumption", "note": "Many starts of MoH2Cp2* fell apart as they relaxed on the learned potential PET-MAD, so the simulation lets it split and rejoin with no saddle, beside any path that has one. DFT didn't test that.", "reaction_energy_eV": {"rev-vdW-DF2": -0.2, "r²SCAN+rVV10": -0.22, "optB88-vdW": -0.19, "RPBE": -0.21}}, {"step": "MoHCp2* → MoCp2* + H*", "rev-vdW-DF2": [-0.12, 0.1, 12.2, 12.3, 12.4], "r²SCAN+rVV10": [-0.17, 0.11, 12.1, 12.2, 12.3], "optB88-vdW": [-0.11, 0.11, 12.1, 12.2, 12.4], "RPBE": [-0.11, 0.12, 11.9, 12.1, 12.2], "bonds_at_the_saddle": "Mo–H 2.58 Å", "log10_prefactor": 13.2}, {"step": "MoCp2* → Mo(Cp)* + (Cp)*", "rev-vdW-DF2": [-0.1, 0.43, 8.1, 9.0, 9.7], "r²SCAN+rVV10": [-0.09, 0.48, 7.5, 8.6, 9.3], "optB88-vdW": [-0.06, 0.29, 9.6, 10.3, 10.8], "RPBE": [0.15, 0.16, 11.0, 11.4, 11.8], "bonds_at_the_saddle": "Mo–C 3.42 Å", "log10_prefactor": 12.8}, {"step": "Mo(Cp)* → Mo* + (Cp)*", "rev-vdW-DF2": [-0.03, 0.15, 11.0, 11.3, 11.5], "r²SCAN+rVV10": [-0.05, 0.18, 10.7, 11.1, 11.3], "optB88-vdW": [-0.07, 0.11, 11.4, 11.7, 11.9], "RPBE": [-0.12, 0.11, 11.4, 11.6, 11.8], "bonds_at_the_saddle": "Mo–C 3.27 Å", "log10_prefactor": 12.6}, {"step": "(Cp)* → CHCHCHCHCH*", "times": "2", "rev-vdW-DF2": [-0.53, 0.63, 6.7, 7.8, 8.6], "r²SCAN+rVV10": [-0.61, 0.65, 6.6, 7.7, 8.5], "optB88-vdW": [-0.52, 0.66, 6.4, 7.6, 8.4], "RPBE": [-0.46, 0.69, 6.2, 7.4, 8.2], "bonds_at_the_saddle": "C–C 2.00 Å", "log10_prefactor": 13.4}, {"step": "CHCHCHCHCH* → CHCHCCHCH* + H*", "times": "2", "rev-vdW-DF2": [-0.44, 0.43, 10.5, 11.0, 11.4], "r²SCAN+rVV10": [-0.53, 0.4, 10.7, 11.2, 11.6], "optB88-vdW": [-0.42, 0.48, 9.9, 10.5, 11.0], "RPBE": [-0.38, 0.49, 9.8, 10.5, 10.9], "bonds_at_the_saddle": "C–H 1.54 Å", "log10_prefactor": 14.8}, {"step": "CHCHCCHCH* → CHCHCCH* + CH*", "times": "2", "rev-vdW-DF2": [-0.7, 0.56, 7.8, 8.7, 9.4], "r²SCAN+rVV10": [-0.83, 0.51, 8.3, 9.2, 9.8], "optB88-vdW": [-0.64, 0.67, 6.5, 7.7, 8.6], "RPBE": [-0.72, 0.61, 7.2, 8.2, 9.0], "bonds_at_the_saddle": "C–C 1.90 Å", "log10_prefactor": 13.6}, {"step": "CHCHCCH* → C2H2* + CHC*", "times": "2", "rev-vdW-DF2": [-0.95, 0.41, 8.9, 9.6, 10.1], "r²SCAN+rVV10": [-1.09, 0.4, 9.0, 9.7, 10.2], "optB88-vdW": [-0.95, 0.46, 8.4, 9.2, 9.8], "RPBE": [-0.97, 0.46, 8.4, 9.2, 9.8], "bonds_at_the_saddle": "C–C 1.85 Å", "log10_prefactor": 13.2}, {"step": "C2H2* → CHC* + H*", "times": "2", "rev-vdW-DF2": [-0.03, 1.07, 3.5, 5.3, 6.5], "r²SCAN+rVV10": [-0.08, 1.12, 3.0, 4.8, 6.1], "optB88-vdW": [-0.01, 1.1, 3.2, 5.0, 6.3], "RPBE": [0.01, 1.12, 3.0, 4.9, 6.2], "bonds_at_the_saddle": "C–H 1.69 Å", "log10_prefactor": 14.7}, {"step": "CHC* → C2* + H*", "times": "4", "rev-vdW-DF2": [-0.15, 1.0, 3.8, 5.5, 6.6], "r²SCAN+rVV10": [-0.21, 1.02, 3.6, 5.3, 6.5], "optB88-vdW": [-0.14, 1.05, 3.3, 5.1, 6.3], "RPBE": [-0.1, 1.05, 3.3, 5.0, 6.3], "bonds_at_the_saddle": "C–H 1.39 Å", "log10_prefactor": 14.3}, {"step": "CH* → C* + H*", "times": "2", "rev-vdW-DF2": [-0.01, 1.11, 2.3, 4.2, 5.5], "r²SCAN+rVV10": [-0.03, 1.18, 1.5, 3.5, 4.9], "optB88-vdW": [0.04, 1.17, 1.6, 3.6, 5.0], "RPBE": [0.16, 1.24, 0.9, 3.0, 4.5], "bonds_at_the_saddle": "C–H 1.53 Å", "log10_prefactor": 13.9}, {"step": "2 C* → C2*", "rev-vdW-DF2": [-0.13, 1.65, -4.3, -1.3, 0.9], "r²SCAN+rVV10": [-0.1, 1.72, -5.0, -1.9, 0.4], "optB88-vdW": [-0.21, 1.57, -3.5, -0.6, 1.4], "RPBE": [-0.35, 1.39, -1.5, 1.1, 2.8], "bonds_at_the_saddle": "C–C 2.06 Å", "log10_prefactor": 13.2}, {"step": "2 H* → H2*, with no saddle by assumption", "times": "6", "note": "Many starts of H2* fell apart as they relaxed on the learned potential PET-MAD, so the simulation lets it split and rejoin with no saddle, beside any path that has one. DFT didn't test that.", "reaction_energy_eV": {"rev-vdW-DF2": 1.01, "r²SCAN+rVV10": 1.13, "optB88-vdW": 0.99, "RPBE": 0.95}}, {"step": "H2* → H2(g)", "times": "6", "rev-vdW-DF2": [0.4, 0.4, 10.5, 11.1, 11.6], "r²SCAN+rVV10": [0.49, 0.49, 9.5, 10.3, 10.9], "optB88-vdW": [0.35, 0.35, 11.0, 11.6, 11.9], "RPBE": [0.21, 0.21, 12.6, 12.8, 13.0], "log10_prefactor": 14.7}, {"step": "Mo* → Mo(s)", "reaction_energy_eV": {"rev-vdW-DF2": -1.12, "r²SCAN+rVV10": -1.18, "optB88-vdW": -1.03, "RPBE": -0.99}}]}, {"dose": "H2O", "sum": "10 H2O(g) + 5 C2* → 10 CO(g) + 10 H2(g)", "steps": [{"step": "H2O(g) → H2O*", "times": "10", "rev-vdW-DF2": [-0.68, 0.0, 5.3, 5.2, 5.2], "r²SCAN+rVV10": [-0.79, 0.0, 5.3, 5.2, 5.2], "optB88-vdW": [-0.69, 0.0, 5.3, 5.2, 5.2], "RPBE": [-0.29, 0.0, 5.3, 5.2, 5.2]}, {"step": "H2O* → OH* + H*", "times": "10", "rev-vdW-DF2": [-1.43, 0.37, 9.9, 10.3, 10.5], "r²SCAN+rVV10": [-1.58, 0.37, 9.9, 10.3, 10.5], "optB88-vdW": [-1.45, 0.4, 9.5, 10.0, 10.3], "RPBE": [-1.17, 0.54, 8.1, 8.8, 9.3], "bonds_at_the_saddle": "O–H 1.19 Å", "log10_prefactor": 13.5}, {"step": "OH* → H* + O*", "times": "10", "rev-vdW-DF2": [-1.12, 0.65, 8.0, 8.9, 9.6], "r²SCAN+rVV10": [-1.17, 0.69, 7.6, 8.6, 9.3], "optB88-vdW": [-1.12, 0.7, 7.4, 8.5, 9.2], "RPBE": [-1.11, 0.64, 8.1, 9.0, 9.7], "bonds_at_the_saddle": "O–H 1.16 Å", "log10_prefactor": 14.6}, {"step": "C2* + O* → CCO*", "times": "5", "rev-vdW-DF2": [2.17, 2.7, -15.2, -10.2, -6.7], "r²SCAN+rVV10": [2.36, 2.87, -17.0, -11.7, -8.0], "optB88-vdW": [2.22, 2.74, -15.7, -10.6, -7.0], "RPBE": [1.98, 2.7, -15.2, -10.2, -6.7], "bonds_at_the_saddle": "C–O 1.58 Å", "log10_prefactor": 13.5}, {"step": "CCO* → CO* + C*", "times": "5", "rev-vdW-DF2": [-0.3, 0.84, 4.9, 6.4, 7.5], "r²SCAN+rVV10": [-0.37, 0.89, 4.4, 6.1, 7.2], "optB88-vdW": [-0.3, 0.79, 5.4, 6.9, 7.9], "RPBE": [-0.23, 0.64, 7.0, 8.2, 9.1], "bonds_at_the_saddle": "C–C 1.78 Å", "log10_prefactor": 13.9}, {"step": "C* + O* → CO*", "times": "5", "rev-vdW-DF2": [1.73, 2.56, -13.8, -9.0, -5.7], "r²SCAN+rVV10": [1.88, 2.79, -16.1, -11.0, -7.4], "optB88-vdW": [1.71, 2.54, -13.5, -8.8, -5.5], "RPBE": [1.4, 2.42, -12.3, -7.8, -4.7], "bonds_at_the_saddle": "C–O 1.88 Å", "log10_prefactor": 13.5}, {"step": "CO* → CO(g)", "times": "10", "rev-vdW-DF2": [1.97, 1.97, -4.7, -1.1, 1.4], "r²SCAN+rVV10": [2.17, 2.17, -6.7, -2.8, -0.1], "optB88-vdW": [1.91, 1.91, -4.0, -0.5, 1.8], "RPBE": [1.45, 1.45, 0.9, 3.5, 5.3], "log10_prefactor": 16.2}, {"step": "2 H* → H2*, with no saddle by assumption", "times": "10", "values": "as above"}, {"step": "H2* → H2(g)", "times": "10", "values": "as above"}]}]}, "competing_reactions": {"fastest_steps_of_each_reactant_and_ligand": {"MoH2Cp2*": [{"step": "MoH2Cp2* → MoHCp2* + H*, with no saddle by assumption", "values": "as above"}, {"step": "MoH2Cp2* → MoHCp2* + H*", "rev-vdW-DF2": [-0.2, 0.12, 12.1, 12.3, 12.5], "r²SCAN+rVV10": [-0.22, 0.15, 11.9, 12.1, 12.3], "optB88-vdW": [-0.19, 0.13, 12.0, 12.2, 12.4], "RPBE": [-0.21, 0.16, 11.8, 12.0, 12.2], "bonds_at_the_saddle": "Mo–H 2.42 Å", "log10_prefactor": 13.4}, {"step": "MoH2Cp2* → MoH2(Cp)* + (Cp)*", "rev-vdW-DF2": [-0.31, 0.31, 9.9, 10.6, 11.0], "r²SCAN+rVV10": [-0.38, 0.3, 10.0, 10.6, 11.0], "optB88-vdW": [-0.39, 0.27, 10.4, 10.9, 11.3], "RPBE": [-0.68, 0.18, 11.3, 11.7, 12.0], "bonds_at_the_saddle": "Mo–C 3.00 Å", "log10_prefactor": 13.3}, {"step": "MoH2Cp2* → MoH2Cp2(g)", "rev-vdW-DF2": [4.62, 4.62, -32.6, -23.8, -17.7], "r²SCAN+rVV10": [5.03, 5.03, -36.9, -27.4, -20.7], "optB88-vdW": [4.42, 4.42, -30.4, -22.0, -16.2], "RPBE": [2.34, 2.34, -8.3, -3.8, -0.7], "log10_prefactor": 16.8}], "H2O*": [{"step": "H2O* + O* → 2 OH*", "rev-vdW-DF2": [-0.32, 0.23, 10.3, 10.5, 10.6], "r²SCAN+rVV10": [-0.41, 0.2, 10.6, 10.8, 10.9], "optB88-vdW": [-0.34, 0.25, 10.1, 10.3, 10.5], "RPBE": [-0.06, 0.45, 7.9, 8.5, 9.0], "bonds_at_the_saddle": "O–H 1.19 Å, H–O 1.23 Å", "log10_prefactor": 12.5}, {"step": "H2O* → OH* + H*", "values": "as above"}, {"step": "H2O* → H2O(g)", "rev-vdW-DF2": [0.68, 0.68, 8.4, 9.4, 10.2], "r²SCAN+rVV10": [0.79, 0.79, 7.2, 8.5, 9.3], "optB88-vdW": [0.69, 0.69, 8.3, 9.4, 10.1], "RPBE": [0.29, 0.29, 12.5, 12.9, 13.1], "log10_prefactor": 15.4}], "(Cp)*": [{"step": "(Cp)* → CHCHCHCHCH*", "values": "as above"}, {"step": "(Cp)* → cyclo[CCHCHCHCH]* + H*", "rev-vdW-DF2": [-0.31, 0.75, 6.2, 7.3, 8.2], "r²SCAN+rVV10": [-0.41, 0.75, 6.2, 7.4, 8.2], "optB88-vdW": [-0.29, 0.8, 5.7, 6.9, 7.8], "RPBE": [-0.27, 0.78, 5.9, 7.1, 8.0], "bonds_at_the_saddle": "C–H 1.51 Å", "log10_prefactor": 14.0}]}, "the_precursor_alone": {"about": "One dose and purge of the precursor on the clean face at 400 °C, in rev-vdW-DF2's simulation.", "gases_given_off_less_taken_up_per_nm2": {"H2(g)": 8.6, "MoH2Cp2(g)": -1.5, "C2H2(g)": 0.011, "CpH(g)": 0.0056}, "left_on_each_nm2": {"C2*": 6.4, "C*": 0.84, "CCHCHCC*": 0.23}, "one_of_its_routes": "MoH2Cp2(g) → Mo(s) + 6 H2(g) + 5 C2*", "steps": [{"step": "MoH2Cp2(g) → MoH2Cp2*", "values": "as above"}, {"step": "MoH2Cp2* → MoHCp2* + H*, with no saddle by assumption", "values": "as above"}, {"step": "MoHCp2* → MoCp2* + H*", "values": "as above"}, {"step": "MoCp2* → Mo(Cp)* + (Cp)*", "values": "as above"}, {"step": "Mo(Cp)* → Mo* + (Cp)*", "values": "as above"}, {"step": "(Cp)* → CHCHCHCHCH*", "times": "2", "values": "as above"}, {"step": "CHCHCHCHCH* → CHCHCCHCH* + H*", "times": "2", "values": "as above"}, {"step": "CHCHCCHCH* → CHCHCCH* + CH*", "times": "2", "values": "as above"}, {"step": "CHCHCCH* → C2H2* + CHC*", "times": "2", "values": "as above"}, {"step": "C2H2* → CHC* + H*", "times": "2", "values": "as above"}, {"step": "CHC* → C2* + H*", "times": "4", "values": "as above"}, {"step": "CH* → C* + H*", "times": "2", "values": "as above"}, {"step": "2 C* → C2*", "values": "as above"}, {"step": "2 H* → H2*, with no saddle by assumption", "times": "6", "values": "as above"}, {"step": "H2* → H2(g)", "times": "6", "values": "as above"}, {"step": "Mo* → Mo(s)", "values": "as above"}]}, "by_thermodynamics": {"about": "Each reactant's most favourable overall reaction by itself or with the film, whatever its rate, among the calculated solids and this network's gases, by rev-vdW-DF2's free energy at 300 °C.", "MoH2Cp2": {"reaction": "19 Mo(s) + MoH2Cp2(g) → 10 Mo2C(s) + 6 H2(g)", "electronic energy, and free energy at 200, 300 and 400 °C with each gas at 1 bar, in eV": {"rev-vdW-DF2": [-7.08, -11.15, -11.71, -12.3], "r²SCAN+rVV10": [-6.01, -10.07, -10.64, -11.23], "optB88-vdW": [-6.64, -10.7, -11.27, -11.86], "RPBE": [-4.25, -8.32, -8.88, -9.47]}, "agreement": "The functionals agree on the sign at 300 °C, where they differ by up to 2.83 eV, or 27% of its mean size."}, "H2O": {"reaction": "1/2 Mo(s) + H2O(g) → 1/2 MoO2(s) + H2(g)", "electronic energy, and free energy at 200, 300 and 400 °C with each gas at 1 bar, in eV": {"rev-vdW-DF2": [-0.71, -0.67, -0.63, -0.59], "r²SCAN+rVV10": [-0.76, -0.72, -0.67, -0.63], "optB88-vdW": [-0.9, -0.86, -0.81, -0.77], "RPBE": [-0.23, -0.19, -0.15, -0.11]}, "agreement": "The functionals agree on the sign at 300 °C, where they differ by up to 0.66 eV, or 117% of its mean size."}}, "decomposition_in_the_gas": {"method": "Single points in Gaussian bases in our DFT code, on PBE0-D3(BJ) structures, for the single steps that a search with the learned potential OrbMol-v2 found likeliest. Saddles have transition-state theory's rates, and bonds that break without one a ceiling, from rejoining at every collision. The rates are for 10 Pa of the vapour in 100 Pa of N2, and are forward ones alone, so less is lost where the products rejoin. Surfaces, chains and routes of several steps aren't counted, and can be far faster. Against 5 measured rates of silanes' and aluminium alkyls' eliminations at high pressure, the rates were off by a mean factor of 18.1 in ωB97M-V, 19.8 in PBE0-D3(BJ) and 86.0 in r²SCAN-D4. As free-energy barriers, in ωB97M-V, 8 differences between them of over 0.2 eV (0.68 on average) were 29% off, and 100% had the right sign. So ωB97M-V missed our pass mark (tenfold, with differences under 50% off and 85% right in sign). No transition metal's rate was checked, nor the slowing at low pressure. These rates aren't in the simulation.", "MoH2Cp2": {"fastest_at_400_°C": "MoH2Cp2 → MoCp2 + H2", "doubts": ["Some of these results are doubtful; see the notes after them."], "log10 of a ceiling on the calculated channels' forward rate per second at 200, 300 and 400 °C": {"ωB97M-V": [-1.3, 1.6, 3.7], "PBE0-D3(BJ)": [-1.9, 1.2, 3.3], "r²SCAN-D4": [-2.4, 0.8, 3.0], "ωB97M(2)": [-4.0, -0.6, 1.8]}, "notes_on_the_results": {"doubts": ["The fastest channel, MoH2Cp2 → MoCp2 + H2, needs a change of spin, so its real rate may be lower by many powers of ten.", "CCSD(T)'s barrier of MoH2Cp2 → MoCp2 + H2 isn't given, as its restricted orbitals can't hold opposed spins."]}}, "H2O": {"fastest_at_400_°C": "H2O → OH + H", "log10 of a ceiling on the calculated channels' forward rate per second at 200, 300 and 400 °C": {"ωB97M-V": [-45.4, -36.0, -29.4], "PBE0-D3(BJ)": [-44.1, -35.0, -28.5], "r²SCAN-D4": [-44.1, -34.9, -28.5], "ωB97M(2)": [-45.7, -36.3, -29.6], "CCSD(T)": [-45.7, -36.3, -29.6]}}}}, "simulated_growth": {"about": "Simulated every 25 °C. Growth is the metal's atoms a nm² in the last cycle, and counts from 0.15. It's unlimited, as in chemical vapour deposition, if it's over 30 or if a dose of the precursor by itself still deposits over a quarter as much after 200 to 1,900 s of it, on the shared steps, which lack any traps or routes that this cycle's add. That deposit may then still be changing, by tenfold or more. What one reactant deposits otherwise is named at about that share, and etching is a net loss of the metal. Such rates assume an endless supply of gas. Self-limited growth needn't be saturated, since the cycle may clear the residues that stop a reactant by itself. A window is where growth is self-limited, the metal's share of the deposit is within 9 at.% of the film's, the precursor doesn't go on depositing with its residues, and no foreign solid is named. One is named only if it's favoured at the end of every dose (in unlimited growth, of the precursor's), among the elements and the incomplete set of compounds, nearly all binary, that were calculated. The face also has to hold over one atom a nm² of each of its foreign elements, even if only in whole ligands, so a solid may be favoured within a window too. Of several, the one that gains most for each of its atoms is named, though another may be more stable. All four functionals put every checked deposition from a halide, a carbonyl or RuO4 too far uphill, by about half of its enthalpy's mean size, so a lack of growth, or etching, may be false even where they agree.", "doubt": "As the precursor lands, a ligand already lets go of much of its hold on the metal, so its binding includes that, and its first barriers aren't those of the whole molecule. Whether a search finds such a form is partly chance, and can make similar precursors' binding differ by over 2 eV. The precursor's carbon has no sink in the model's main runs, so any that stays shuts the face, and limits the growth by assumption. A lack of deposition by the precursor alone, or a window's upper end, is therefore no sign that it's stable. In the other limit, if its carbon can also become graphite with no barrier, which may be too easy, the precursor alone first goes on depositing at 75 °C in rev-vdW-DF2. Only bare C atoms and chains become graphite, so any other fragments can jam the face, and delay that by over 100 K. Near or below the simulated amounts of O*, DFT's layers rebuild the face or react, so their saturation is unsure, and a real face may go on reacting.", "rev-vdW-DF2": {"outcomes": {"50 to 300 °C": "no growth of Mo, with solid C favoured", "325 to 350 °C": "no growth of Mo, with solid MoC favoured", "375 to 400 °C": "self-limited growth, with solid MoC favoured", "425 °C": "self-limited growth, with solid Mo2C favoured", "450 to 650 °C": "self-limited growth"}, "°C": [100, 150, 200, 250, 300, 350, 400], "Mo in a cycle": [0, 0, 0, 0, 0.018, 0.14, 0.69], "Mo from the precursor alone, with no sink for its carbon": [0, 0, 0, 0, 0, 0, 0], "Mo from the precursor alone, if its residues can form solids, and its carbon graphite, with no barrier": [0.98, 12, 17, 18, 100, 930, 130000], "C left in broken ligands by its first dose": [17, 16, 16, 16, 15, 15, 15], "at_350_°C_where_the_cycles_give_no_growth": {"left_on_each_nm2": {"O*": 14, "C2*": 5.8, "C*": 1.3}, "most_limiting_step": "C2* + O* → CCO*, in the dose and purge of H2O. Its barrier on the bare face is 2.70 eV. Made ten times faster both ways, it raises the growth a few cycles later from 0.14 to 0.4, the most of 29 tried that pile up no residue. Over the last 20 of 200 more cycles the mean growth is 0.4 with that haste, and 0.14 without."}}, "r²SCAN+rVV10": {"outcomes": {"50 to 300 °C": "no growth of Mo, with solid C favoured", "325 to 375 °C": "no growth of Mo, with solid MoC favoured", "400 to 425 °C": "self-limited growth, with solid MoC favoured", "450 °C": "self-limited growth, with solid Mo2C favoured", "475 to 650 °C": "self-limited growth"}, "°C": [100, 150, 200, 250, 300, 350, 400], "Mo in a cycle": [0, 0, 0, 0, 0.006, 0.045, 0.29], "Mo from the precursor alone, with no sink for its carbon": [0, 0, 0, 0, 0, 0, 0], "Mo from the precursor alone, if its residues can form solids, and its carbon graphite, with no barrier": [0.37, 4.4, 26, 17, 61, 510, 130000], "C left in broken ligands by its first dose": [17, 17, 16, 16, 16, 15, 15], "at_375_°C_where_the_cycles_give_no_growth": {"left_on_each_nm2": {"O*": 14, "C2*": 6.2, "C*": 0.73}, "most_limiting_step": "C2* + O* → CCO*, in the dose and purge of H2O. Its barrier on the bare face is 2.87 eV. Made ten times faster both ways, it raises the growth a few cycles later from 0.12 to 0.37, the most of 32 tried that pile up no residue. Over the last 20 of 200 more cycles the mean growth is 0.37 with that haste, and 0.12 without."}}, "optB88-vdW": {"outcomes": {"50 to 350 °C": "no growth of Mo, with solid C favoured", "375 to 400 °C": "self-limited growth, with solid MoC favoured", "425 °C": "self-limited growth, with solid Mo2C favoured", "450 to 650 °C": "self-limited growth"}, "°C": [100, 150, 200, 250, 300, 350, 400], "Mo in a cycle": [0, 0, 0, 0, 0.016, 0.14, 0.69], "Mo from the precursor alone, with no sink for its carbon": [0, 0, 0, 0, 0, 0, 0], "Mo from the precursor alone, if its residues can form solids, and its carbon graphite, with no barrier": [0.056, 0, 16, 14, 26, 180, 1400], "C left in broken ligands by its first dose": [17, 16, 16, 16, 16, 15, 15], "at_350_°C_where_the_cycles_give_no_growth": {"left_on_each_nm2": {"O*": 14, "C2*": 5.8, "C*": 1.5}, "most_limiting_step": "H2O* + O* → 2 OH*, in the dose and purge of H2O. Its barrier on the bare face is 0.25 eV. Made ten times faster both ways, it raises the growth a few cycles later from 0.14 to 0.38, the most of 31 tried that pile up no residue. Over the last 20 of 200 more cycles the mean growth is 0.38 with that haste, and 0.14 without."}}, "RPBE": {"outcomes": {"50 to 400 °C": "no growth of Mo, with solid C favoured", "425 to 500 °C": "self-limited growth, with solid Mo2C favoured", "525 to 650 °C": "self-limited growth"}, "°C": [100, 150, 200, 250, 300, 350, 400], "Mo in a cycle": [0, 0, 0, 0, 0, 0.011, 0.086], "Mo from the precursor alone, with no sink for its carbon": [0, 0, 0, 0, 0, 0, 0], "Mo from the precursor alone, if its residues can form solids, and its carbon graphite, with no barrier": [0.16, 6.5, 11, 120, 1600, 17000, 130000], "C left in broken ligands by its first dose": [14, 14, 13, 13, 13, 12, 12], "at_400_°C_where_the_cycles_give_no_growth": {"left_on_each_nm2": {"O*": 14, "C2*": 5.3, "C*": 0.98}, "most_limiting_step": "C* + O* → CO*, in the dose and purge of H2O. Its barrier on the bare face is 2.42 eV. Made ten times faster both ways, it raises the growth a few cycles later from 0.086 to 0.25, the most of 31 tried that pile up no residue. Over the last 20 of 200 more cycles the mean growth is 0.25 with that haste, and 0.086 without."}}, "rev-vdW-DF2, if every adsorbate crowds every other": {"50 to 300 °C": "no growth of Mo, with solid C favoured", "325 to 650 °C": "no growth of Mo, with solid MoO2 favoured"}}, "one_simulated_cycle": {"about": "Cycle 5 of rev-vdW-DF2's simulation at 400 °C, on each nm². Only the largest amounts are given.", "doses": [{"dose": "MoH2Cp2", "gases_given_off_less_taken_up": {"H2(g)": 3.9, "MoH2Cp2(g)": -0.69, "C2H2(g)": 0.01}, "left_after_its_purge": {"O*": 14, "C2*": 6.5, "C*": 0.84, "CCHCHCC*": 0.18}}, {"dose": "H2O", "gases_given_off_less_taken_up": {"H2(g)": 7.7, "H2O(g)": -7.6, "CO(g)": 6.0, "CO2(g)": 0.8, "C2H2(g)": 0.037}, "left_after_its_purge": {"O*": 14, "C2*": 3.4, "C*": 1.0}}]}, "simulated_window_up_to_400_°C": {"rev-vdW-DF2": "none", "r²SCAN+rVV10": "none", "optB88-vdW": "none", "RPBE": "none", "agreement": "No functional has one.", "rev-vdW-DF2, if every adsorbate crowds every other": "none", "self-limited growth, without the window's other conditions": {"rev-vdW-DF2": "375 to 400 °C", "r²SCAN+rVV10": "400 °C", "optB88-vdW": "375 to 400 °C", "RPBE": "none"}}}